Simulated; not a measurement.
{"material": "Ruddlesden–Popper Sr₅Ti₄O₁₃, as a (001) film at −1% biaxial strain", "wanted": "its permittivity, soft modes and gap, as a capacitor's dielectric", "series": ["Ruddlesden–Popper Sr₅Ti₄O₁₃, as a (001) film under biaxial strain: the strain changes", "Ruddlesden–Popper Srₙ₊₁TiₙO₃ₙ₊₁, as a (001) film at −1% biaxial strain: n changes"], "method": "Plane-wave PAW DFT in VASP 6.6.1 (a patched build, r10), at 0 K and without spin, in a neutral periodic cell, Sr₁₀Ti₈O₂₆. It has a cutoff of 600 eV, mostly the GW potentials, a correction for Pulay stress, and 16 k-points, moved a quarter of a step off Γ. The learned potential PET-MAD searched for distortions from 33 shaken starts, and PBEsol relaxed its lowest 2 minima and went on from the lowest. Each functional relaxed the atoms and the lattice itself, and went on downhill wherever a vibration at Γ was unstable, alone or with a strain, whose stiffness was taken from the learned potential. So only distortions with this cell's period were tried. The film is a bulk cell with no surfaces, which can stretch and shear out of its plane. Its strain is counted from the stress-free cell's lattice in the same functional, made tetragonal at its own volume, and is positive in tension. Force constants are by central differences: along all 129 directions in PBEsol, and along the soft and polar ones (25 in r²SCAN+rVV10 and 26 in the LDA) in the others, with PBEsol's between the rest. Optical permittivities and Born charges are by perturbation theory, which VASP doesn't have for meta-GGAs. So each permittivity that is labelled r²SCAN+rVV10 has that functional's structure and forces, but PBEsol's optical part and Born charges on that structure. For fields of 1 MV/cm, the atoms are relaxed at fixed strain under the field's forces on their zero-field Born charges, with the symmetry that the field leaves. Gaps are on a finer mesh through Γ. A hybrid's is for the r²SCAN+rVV10 structure, as PBEsol's gap there plus the hybrid's change from it on a coarse mesh. The dielectric-dependent hybrid is PBE0 with its share of exact exchange set to 1 over PBEsol's mean optical permittivity there.", "definitions": "Permittivities are relative and at fixed strain, for one domain with classical ions at 0 K, and have no part from moving walls, hopping defects or carriers. a, b and c are the conventional axes of the ideal Ruddlesden–Popper structure, as this cell deforms them. Where it shears them, values along a, b and c are along the three perpendicular directions that lie nearest to them. A mean is a third of the trace. A numerical range is for every force constant being 0.1 eV/Å² stiffer or softer, and a permittivity is given as over a value where a direction that carries a dipole is too flat to resolve. The permittivity between two fields is the change in electric displacement over the change in field, each applied to the relaxed cell. An axis's soft mode is the lowest transverse vibration that gives at least a tenth of the ions' permittivity along it, or else the one that gives most. Where several give about a tenth, a slight change in the forces can change which that is. Even with no strain, a film's plane can split equal vibrations, and so their share. A negative frequency is an imaginary one. A polar distortion is one that allows a polarisation which the ions on their ideal sites wouldn't, and may be only a dopant's off-centring. Shifts are from the nearest ideal sites, less the anions' mean shift. Their polarisation has no part from the electrons, and includes that of the atoms that move around a dopant or vacancy, which isn't ferroelectricity. Space groups hold within 0.012 Å, and coordinations are Hoppe's effective ones. A cell's framework is the bonds of the cations on Ti's sites, up to 1.3 times each one's mean length. The cell counts as its phase while it keeps most of the ideal framework's bonds, gains few others, and keeps roughly its shape, so it may be tilted, distorted, or rebuilt around a dopant.", "known_errors": ["Against measurements, where the first method is judged by marks that were set beforehand. In these checks alone, a cell with any polar distortion counts as having a 1/ε of 0, since none of the measured crystals is ferroelectric.", "1/ε of titanates and KTaO₃ at room temperature, in r²SCAN+rVV10, PBEsol and the LDA: 5 values are off by a mean 46%, 61% and 32%, or with signs −43%, −61% and −12% (mark 20%). That misses. Scored again afterwards, with each polar cell's own permittivity: 5 values are off by a mean 36%, 42% and 32%, or with signs −33%, −41% and −12%.", "1/ε of rutile, titanates and BaZrO₃ under 50 K, in r²SCAN+rVV10, PBEsol and the LDA: 6 values are off by a mean 32%, 49% and 31%, or with signs −27%, −49% and −2.7% (mark 20%). That misses.", "1/ε between undoped oxides or their axes, in r²SCAN+rVV10, PBEsol and the LDA: 20 changes are off by 23%, 24% and 26% of their mean size (mark 50%); the sign is right in 20, 20 and 20 of 20 (mark 80%). That passes. Scored again afterwards, with each polar cell's own permittivity: 20 changes are off by 24%, 26% and 26% of their mean size; the sign is right in 20, 19 and 20 of 20.", "Whether a crystal, alloy or strained film is ferroelectric when cold, in r²SCAN+rVV10, PBEsol and the LDA: it's right in 17, 15 and 17 of 19 (mark 80%). That passes.", "Anatase's soft mode under strain, with no measurement on strained rutile, in r²SCAN+rVV10, PBEsol and the LDA: 3 changes are off by 113%, 121% and 62% of their mean size (mark 50%); the sign is right in 3, 3 and 3 of 3 (mark 100%). That misses.", "SrTiO₃'s permittivity between ±1 MV/cm at room temperature, from a fit that is probably extrapolated, and which of two directions in rutile a field lowers more, in r²SCAN+rVV10, PBEsol and the LDA: 1 value is off by 39%, 54% and 17%, or with signs 39%, 54% and 17% (mark 30%); the sign is right in 1, 1 and 1 of 1 (mark 100%). That misses.", "Undoped oxides' soft modes at room temperature, in r²SCAN+rVV10, PBEsol and the LDA: 11 values are off by a mean 17%, 27% and 15%, or with signs −14%, −27% and −9% (mark 15%). That misses.", "Lattice constants from rutile to RuO₂, IrO₂ and SnO₂, in r²SCAN+rVV10, PBEsol and the LDA: 6 changes are off by 10%, 17% and 16% of their mean size (mark 20%); the sign is right in 6, 6 and 6 of 6 (mark 100%). That passes.", "Undoped oxides' lattice constants at room temperature, in r²SCAN+rVV10, PBEsol and the LDA: 12 values are off by a mean 0.2%, 0.3% and 1.2%, or with signs −0.2%, −0.3% and −1.2% (mark 0.5%). That passes.", "Undoped oxides' optical permittivity, which for the first method is PBEsol's on its structure, in r²SCAN+rVV10, PBEsol and the LDA: 7 values are off by a mean 15%, 16% and 15%, or with signs 15%, 16% and 15% (mark 10%). That misses.", "Undoped oxides' gaps, mostly optical ones, in HSE06, the dielectric-dependent hybrid, r²SCAN+rVV10, PBEsol and the LDA: 18 values are off by a mean 8%, 6%, 29%, 42% and 40%, or with signs −2.6%, 3.0%, −29%, −42% and −40% (mark 10%); 11 changes are off by 38%, 20%, 38%, 48% and 43% of their mean size (mark 50%); the sign is right in 10, 11, 10, 9 and 10 of 11 (mark 80%). That passes.", "A ferroelectric cell's permittivity is that of one frozen domain. So a dopant or strain that makes it more polar can lower it here, and yet raise it at room temperature, by bringing the Curie point nearer. No such permittivity has a check against measurements.", "A finer k-mesh moved a soft mode's force constant by up to 0.1 eV/Å² in rutile, anatase and SrTiO₃, which is about 3% of a permittivity of 100, and 30% of one of 1,000. Equivalent axes can differ by as much. Four cases were repeated whole on finer meshes, which moved their gaps by under 1%.", "In the first 63 repeats in Quantum ESPRESSO, with other potentials, PBEsol's 1/ε differed by a median 3%. Soft crystals differed more: KTaO₃'s permittivity was about 330 here and 2,500 there, and BaO's 109 and 75.", "The learned potential slightly favours polar forms. Of the first 135 cells that were searched again from another seed, two ended lower, by 1 and 4 meV per formula unit. "], "static_permittivity_normal_to_the_film": {"r²SCAN+rVV10": 57.0, "PBEsol": 61.9, "LDA": 51.8}, "static_permittivity_along_a_b_c": {"r²SCAN+rVV10": [145, 145, 57.0], "PBEsol": [208, 208, 61.9], "LDA": [119, 119, 51.8]}, "mean_static_permittivity": {"r²SCAN+rVV10": 116, "PBEsol": 159, "LDA": 96.4}, "principal_static_permittivities": {"r²SCAN+rVV10": [57.0, 144, 146], "PBEsol": [61.9, 200, 215], "LDA": [51.8, 117, 121]}, "optical_permittivity_along_a_b_c": {"PBEsol on the r²SCAN+rVV10 structure": [5.9, 5.9, 5.63], "PBEsol": [5.89, 5.89, 5.64], "LDA": [5.91, 5.91, 5.66]}, "normal to the film": {"static_permittivity's_numerical_range": {"r²SCAN+rVV10": [55.7, 58.4], "PBEsol": [60.2, 63.7], "LDA": [50.7, 53.0]}, "permittivity_between_fields_of_±1_MV_per_cm": {"r²SCAN+rVV10": 56.5, "PBEsol": 61.1, "LDA": 51.5}, "polarisation_gained_in_each_field_uC_per_cm2": {"r²SCAN+rVV10": [4.91, 4.91], "PBEsol": [5.32, 5.32], "LDA": [4.47, 4.47]}, "energy_stored_in_each_field_J_per_cm3": {"r²SCAN+rVV10": [2.44, 2.44], "PBEsol": [2.63, 2.63], "LDA": [2.23, 2.23]}}, "soft_mode_along_a_b_c_per_cm": {"r²SCAN+rVV10": [106, 106, 183], "PBEsol": [90, 90, 177], "LDA": [122, 122, 190]}, "its_share_of_the_ions'_permittivity": {"r²SCAN+rVV10": [0.11, 0.11, 0.32], "PBEsol": [0.24, 0.24, 0.38], "LDA": [0.13, 0.13, 0.22]}, "the_cell's_lowest_and_highest_optical_vibration_per_cm": {"PBEsol": [55, 838]}, "gap_eV": {"r²SCAN+rVV10": 2.32, "PBEsol": 1.92, "LDA": 1.93, "HSE06": 3.46, "dielectric-dependent hybrid": 3.47}, "dielectric-dependent_hybrid's_share_of_exact_exchange": 0.172, "space_group": {"r²SCAN+rVV10": "Ccce", "PBEsol": "Ccce", "LDA": "Ccce"}, "a_b_c_A": {"r²SCAN+rVV10": [3.854, 3.854, 36.15], "PBEsol": [3.847, 3.847, 36.088], "LDA": [3.809, 3.809, 35.782]}, "angles_deg": {"r²SCAN+rVV10": [90.0, 90.0, 90.0], "PBEsol": [90.0, 90.0, 90.0], "LDA": [90.0, 90.0, 90.0]}, "volume_per_formula_unit_A3": {"r²SCAN+rVV10": 268.45, "PBEsol": 267.03, "LDA": 259.62}, "mean_polar_shift_of_Ti_along_a_b_c_A": {"r²SCAN+rVV10": [0.0, 0.0, 0.0], "PBEsol": [0.0, 0.0, 0.0], "LDA": [0.0, 0.0, 0.0]}, "mean_angle_at_the_anions_that_join_octahedra_deg": {"r²SCAN+rVV10": 174.9, "PBEsol": 173.5, "LDA": 172.7}, "as_a_film": {"normal_along_a_b_c": [0.0, 0.0, 1.0], "mean_stress_in_the_plane_GPa": {"r²SCAN+rVV10": -3.3, "PBEsol": -3.1, "LDA": -3.4}, "energy_over_the_stress-free_cell_meV_per_formula_unit": {"r²SCAN+rVV10": 55.7, "PBEsol": 52.5, "LDA": 55.1}}, "what_explains_them_in_r²SCAN+rVV10": {"by_element": {"Sr": {"mean_bond_A": 2.696, "shortest_bond_A": 2.482, "coordination": 10.4, "largest_shift_A": 0.03, "mean_PBEsol_born_charge_along_a_b_c_e": [2.48, 2.48, 2.66]}, "Ti": {"mean_bond_A": 1.944, "shortest_bond_A": 1.928, "coordination": 6.0, "largest_shift_A": 0.05, "mean_PBEsol_born_charge_along_a_b_c_e": [7.26, 7.26, 6.26]}, "O": {"largest_shift_A": 0.19, "mean_PBEsol_born_charge_along_a_b_c_e": [-3.19, -3.19, -2.95]}}, "framework's_bonds": {"ideal": 48, "lost": 0, "new": 0}, "valence_edge": {"over_the_mean_potential_at_the_oxygen_cores_eV": 122.11, "elements'_shares": {"O": 0.97}}, "conduction_edge": {"over_the_mean_potential_at_the_oxygen_cores_eV": 124.43, "elements'_shares": {"Ti": 0.95}}}, "changes": {"from": "Ruddlesden–Popper Sr₅Ti₄O₁₃, as a (001) film at 0% biaxial strain", "1000 over the static permittivity normal to the film": {"r²SCAN+rVV10": -3.1, "PBEsol": -3.3, "LDA": -3.3, "methods_agree_on_the_sign": "yes"}, "1000 over the mean static permittivity": {"r²SCAN+rVV10": 6.1, "PBEsol": 5.5, "LDA": 5.6, "methods_agree_on_the_sign": "yes"}, "the permittivity between fields of ±1 MV/cm normal to the film": {"r²SCAN+rVV10": 8.3, "PBEsol": 10.2, "LDA": 7.4, "methods_agree_on_the_sign": "yes"}, "the gap, in eV": {"r²SCAN+rVV10": 0.07, "PBEsol": 0.08, "LDA": 0.09, "HSE06": 0.08, "dielectric-dependent hybrid": 0.08, "methods_agree_on_the_sign": "yes"}}, "r²SCAN+rVV10_structure": {"cell_A": [[3.854, 3.854, 0.0], [3.854, -3.854, 0.0], [-1.927, -1.927, -18.075]], "fractional_positions": {"Sr": "0.2132 0.5000 0.4263; 0.1083 0.5000 0.2166; 0.0000 0.5000 0.0000; 0.7132 0.0000 0.4263; 0.2868 0.0000 0.5737; 0.6083 0.0000 0.2166; 0.3917 0.0000 0.7834; 0.5000 0.0000 0.0000; 0.7868 0.5000 0.5737; 0.8917 0.5000 0.7834", "Ti": "0.3360 0.5000 0.6721; 0.4455 0.5000 0.8910; 0.1640 0.0000 0.3279; 0.8360 0.0000 0.6721; 0.0545 0.0000 0.1090; 0.9455 0.0000 0.8910; 0.6640 0.5000 0.3279; 0.5545 0.5000 0.1090", "O": "0.0820 0.2549 0.6738; 0.0918 0.7549 0.6738; 0.2196 0.2260 0.8912; 0.1716 0.7260 0.8912; 0.2818 0.5000 0.5636; 0.3913 0.5000 0.7826; 0.4180 0.2451 0.3262; 0.5820 0.2451 0.6738; 0.2804 0.2740 0.1088; 0.7196 0.2740 0.8912; 0.2182 0.0000 0.4364; 0.7818 0.0000 0.5636; 0.1087 0.0000 0.2174; 0.8913 0.0000 0.7826; 0.0000 0.0000 0.0000; 0.4082 0.7451 0.3262; 0.5918 0.7451 0.6738; 0.3284 0.7740 0.1088; 0.6716 0.7740 0.8912; 0.9082 0.7549 0.3262; 0.9180 0.2549 0.3262; 0.8284 0.7260 0.1088; 0.7804 0.2260 0.1088; 0.7182 0.5000 0.4364; 0.6087 0.5000 0.2174; 0.5000 0.5000 0.0000"}}, "run_times": ["a search with the learned potential PET-MAD, 2 runs (44 atoms): 258 to 276 s each on 16 vCPUs (AMD EPYC).", "PBEsol relaxation in VASP, 8 runs (44 atoms): 446 to 2,300 s each on 32 vCPUs (AMD EPYC, Intel Xeon).", "PBEsol forces on displaced atoms in VASP, 20 runs (44 atoms): 1,064 to 4,051 s each on 32 vCPUs (AMD EPYC, Intel Xeon).", "r²SCAN+rVV10 relaxation in VASP, 2 runs (44 atoms): 3,142 to 5,275 s each on 32 vCPUs (AMD EPYC).", "PBEsol permittivity and Born charges by perturbation theory in VASP, 3 runs (44 atoms): 6,292 to 8,008 s each on 32 vCPUs (AMD EPYC, Intel Xeon).", "r²SCAN+rVV10 forces on displaced atoms in VASP, 21 runs (44 atoms): 844 to 2,172 s each on 32 vCPUs (AMD EPYC, Intel Xeon).", "r²SCAN+rVV10 relaxation under constant forces in VASP, 2 runs (44 atoms): 2,001 to 3,876 s each on 32 vCPUs (AMD EPYC, Intel Xeon).", "r²SCAN+rVV10 levels on a fine mesh in VASP (44 atoms): 850 s on 32 vCPUs (AMD EPYC).", "PBEsol relaxation under constant forces in VASP (44 atoms): 1,167 s on 32 vCPUs (AMD EPYC).", "PBEsol levels on a fine mesh in VASP, 3 runs (44 atoms): 337 to 611 s each on 32 vCPUs (AMD EPYC, Intel Xeon).", "LDA relaxation in VASP, 2 runs (44 atoms): 675 to 873 s each on 32 vCPUs (Intel Xeon).", "LDA forces on displaced atoms in VASP, 7 runs (44 atoms): 354 to 2,112 s each on 32 vCPUs (AMD EPYC, Intel Xeon).", "LDA permittivity and Born charges by perturbation theory in VASP (44 atoms): 6,150 s on 32 vCPUs (Intel Xeon).", "LDA relaxation under constant forces in VASP (44 atoms): 1,321 s on 32 vCPUs (AMD EPYC).", "LDA levels on a fine mesh in VASP (44 atoms): 522 s on 32 vCPUs (AMD EPYC).", "HSE06 single point in VASP, 2 runs (44 atoms): 2,619 to 2,652 s each on 32 vCPUs (AMD EPYC).", "dielectric-dependent hybrid single point in VASP (44 atoms): 2,700 s on 32 vCPUs (AMD EPYC)."]}